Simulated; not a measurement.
{"material": "LaGaO₃/KTaO₃ on KTaO₃(001)", "family": "junctions of perovskite oxides", "design": {"substrate": "KTaO3", "face": "001", "first": "LaGaO3", "second": "KTaO3"}, "junction": "LaGaO₃/KTaO₃ on KTaO₃(001)", "structure": "perovskite", "substrate": "KTaO₃", "face": "(001)", "method": {"program": "dft", "version": "0.2.0 for most permittivities and relaxations of superlattices", "settings": "PAW at 520 eV. Each layer is relaxed in r²SCAN as a strained bulk crystal. Its band edges are those of a dielectric-dependent hybrid, which is PBE0 with its share of exact exchange set once to the inverse of the layer's electronic permittivity in r²SCAN. r²SCAN adds the shifts from a finer k-mesh and from spin–orbit coupling. The potentials at the atoms of an r²SCAN superlattice line up the two layers, whose middles are held while the interfaces relax, and the barriers are the mean of its two interfaces'."}, "check_against_measurements": {"summary": "The barrier for holes was compared with five measured junctions (Schafranek et al., 2011; Treske et al., 2015; Baniecki et al., 2017; Kim et al., 2019; Hoffmann et al., 2026), which are too few for a verdict. Two of the five are photoemission values that their authors think 0.3 and 0.4 eV too small, and two more junctions were left out since laboratories disagree. Its mean error was 0.58 eV in a value, more than the measured values' mean size of 0.34 eV, and 0.43 eV in a change between two junctions, which beats predicting no change (0.73 eV) only through one of the five. Two barriers calculated as 1.1 eV were measured as 0.16 and 0.30 eV, and one calculated as −0.54 eV as 0.15 eV. HSE06, which hadn't been chosen beforehand, did better on the same five, with 0.37 eV in a value and 0.16 eV in a change. The barrier for electrons did worse than predicting no change, with a mean error of 1.2 eV on six junctions, whose values were derived from valence offsets and gaps, or from tunnelling fits that their authors call underestimates (Kim et al., 2017 and 2019; Cho et al., 2021). Alloys and the gaps are unchecked.", "properties": {"barrier for holes": {"bar": "missed, with too few cases, an error in a change of 0.43 eV, against a bar of 0.35 and 0.73 for predicting no change, and an error in a value of 0.58 eV, against a bar of 0.17", "least_change_taken_as_resolved": "0.75 eV"}}, "failed": {"barrier for electrons": "an error in a change of 0.83 eV, against a bar of 0.13 and 0.27 for predicting no change"}}, "warnings": "An alloy is one small ordered cell, the interfaces are undoped, and the atoms don't vibrate. Whether a layer could be grown, or would relax its strain, separate or take another structure, is untested. Each bulk layer keeps a centre of inversion, so a ferroelectric is calculated unpolarised. The superlattice's free planes can polarise. In five junctions with a titanate, barring their moves in the plane changed the r²SCAN line-up by up to 0.05 eV. Relaxed in the DFT code's r²SCAN, eleven alloys' lattice constants lay from 0.1% below to 0.8% above the interpolated ones, so an alloy's strains can be out by that much. Two B cations in equal amounts are in rock-salt order, whose gap may be far from a random alloy's. The layers share an AO plane at one interface and a BO₂ plane at the other, and the barriers are the mean of the two. Those planes leave no charge even where the cations' valences differ, so any electron gas is left out.", "definitions": "The barrier for electrons is the second layer's conduction edge less the first's, and that for holes is the first's valence edge less the second's. Of the four methods, the last is the result, and the only one that the check against measurements speaks of. The substrate only sets the lattice in the plane. Strain is positive under tension, against a lattice that in an alloy is interpolated linearly between calculated ones.", "barriers_from_the_first_layer_into_the_second_eV": {"r²SCAN": {"electrons": -1.612, "holes": 0.174}, "HSE06": {"electrons": -1.624, "holes": 0.118}, "dielectric-dependent hybrid": {"electrons": -1.597, "holes": 0.057}, "that hybrid with spin–orbit coupling": {"electrons": -1.746, "holes": 0.059}}, "calculated_alignment": "between straddling and staggered, as one barrier is under 0.1 eV", "layers": [{"material": "LaGaO₃", "is_an_ordered_model_of_an_alloy": false, "strains_along_the_cell_vectors_in_the_plane_percent": [2.43, 2.43], "principal_strains_in_the_plane_percent": [2.43, 2.43], "strain_along_the_growth_percent": -2.09, "mean_bonds_A": {"Ga–O": 2.003}, "mean_B_O_B_angles_degrees": {"in the plane": 159.7, "across the plane": 154.8}, "electronic_permittivity_r2scan": 4.65, "share_of_exact_exchange": 0.215, "orbitals_of_the_edges_r2scan": {"valence": {"O 2p": 0.937, "La 5p": 0.015, "La 5d": 0.034, "La 4f": 0.009}, "conduction": {"O 2s": 0.249, "O 2p": 0.103, "Ga 4s": 0.511, "La 5s": 0.013, "La 6s": 0.079, "La 5d": 0.039, "La 4f": 0.006}}, "gap_eV": {"r²SCAN": 4.064, "HSE06": 5.085, "dielectric-dependent hybrid": 5.462, "that hybrid with spin–orbit coupling": 5.462}, "structure_before_relaxing_A": {"symbols": ["O", "O", "O", "O", "O", "O", "O", "O", "O", "O", "O", "O", "Ga", "Ga", "Ga", "Ga", "La", "La", "La", "La"], "cell": [[5.643, 0.0, 0.0], [0.0, 5.643, 0.0], [0.0, 0.0, 7.678477]], "positions": [[1.269675, 1.551825, -0.191984], [4.091175, 1.269675, 0.191984], [1.551825, 4.373325, -0.191984], [4.373325, 4.091175, 0.191984], [0.282117, 0.0, 1.919619], [2.539383, 2.8215, 1.919619], [1.269675, 1.551825, 4.031223], [4.091175, 1.269675, 3.647254], [1.551825, 4.373325, 4.031223], [4.373325, 4.091175, 3.647254], [-0.282117, 0.0, 5.758858], [3.103617, 2.8215, 5.758858], [0.0, 0.0, 0.0], [2.8215, 2.8215, 0.0], [0.0, 0.0, 3.839239], [2.8215, 2.8215, 3.839239], [2.8215, 0.0, 1.919619], [0.0, 2.8215, 1.919619], [2.8215, 0.0, 5.758858], [0.0, 2.8215, 5.758858]]}, "structure_after_relaxing_A": {"symbols": ["O", "O", "O", "O", "O", "O", "O", "O", "O", "O", "O", "O", "Ga", "Ga", "Ga", "Ga", "La", "La", "La", "La"], "cell": [[5.643, 0.0, 0.0], [0.0, 5.643, 0.0], [0.0, 0.0, 7.627443]], "positions": [[1.272395, 1.555254, 7.330544], [4.093895, 1.266246, 0.296899], [1.549105, 4.376754, 7.330544], [4.370605, 4.087746, 0.296899], [0.419574, 0.077265, 1.906861], [2.401926, 2.898765, 1.906861], [1.272395, 1.555254, 4.11062], [4.093895, 1.266246, 3.516823], [1.549105, 4.376754, 4.11062], [4.370605, 4.087746, 3.516823], [5.223426, -0.077265, 5.720582], [3.241074, 2.744235, 5.720582], [0.0, -0.0, 0.0], [2.8215, 2.8215, 0.0], [0.0, -0.0, 3.813721], [2.8215, 2.8215, 3.813721], [2.85151, -0.150798, 1.906861], [-0.03001, 2.670702, 1.906861], [2.79149, 0.150798, 5.720582], [0.03001, 2.972298, 5.720582]]}}, {"material": "KTaO₃", "is_an_ordered_model_of_an_alloy": false, "strains_along_the_cell_vectors_in_the_plane_percent": [0.0, 0.0], "principal_strains_in_the_plane_percent": [0.0, 0.0], "strain_along_the_growth_percent": -0.0, "mean_bonds_A": {"Ta–O": 1.995}, "mean_B_O_B_angles_degrees": {"in the plane": 180.0, "across the plane": 180.0}, "electronic_permittivity_r2scan": 4.91, "share_of_exact_exchange": 0.204, "orbitals_of_the_edges_r2scan": {"valence": {"O 2p": 1.0}, "conduction": {"Ta 5d": 1.0}}, "gap_eV": {"r²SCAN": 2.626, "HSE06": 3.579, "dielectric-dependent hybrid": 3.922, "that hybrid with spin–orbit coupling": 3.775}, "structure_before_relaxing_A": {"symbols": ["O", "O", "O", "O", "O", "O", "O", "O", "O", "O", "O", "O", "Ta", "Ta", "Ta", "Ta", "K", "K", "K", "K"], "cell": [[5.643, 0.0, 0.0], [0.0, 5.643, 0.0], [0.0, 0.0, 7.98]], "positions": [[1.269675, 1.551825, -0.19951], [4.091175, 1.269675, 0.19951], [1.551825, 4.373325, -0.19951], [4.373325, 4.091175, 0.19951], [0.282136, 0.0, 1.995], [2.539364, 2.8215, 1.995], [1.269675, 1.551825, 4.18951], [4.091175, 1.269675, 3.79049], [1.551825, 4.373325, 4.18951], [4.373325, 4.091175, 3.79049], [-0.282136, 0.0, 5.985], [3.103636, 2.8215, 5.985], [0.0, 0.0, 0.0], [2.8215, 2.8215, 0.0], [0.0, 0.0, 3.99], [2.8215, 2.8215, 3.99], [2.8215, 0.0, 1.995], [0.0, 2.8215, 1.995], [2.8215, 0.0, 5.985], [0.0, 2.8215, 5.985]]}, "structure_after_relaxing_A": {"symbols": ["O", "O", "O", "O", "O", "O", "O", "O", "O", "O", "O", "O", "Ta", "Ta", "Ta", "Ta", "K", "K", "K", "K"], "cell": [[5.643, 0.0, 0.0], [0.0, 5.643, 0.0], [0.0, 0.0, 7.979833]], "positions": [[1.410542, 1.410984, 7.979311], [4.232042, 1.410516, 0.000522], [1.410958, 4.232484, 7.979311], [4.232458, 4.232016, 0.000522], [0.000791, -5.2e-05, 1.994958], [2.820709, 2.821448, 1.994958], [1.410542, 1.410984, 3.990439], [4.232042, 1.410516, 3.989395], [1.410958, 4.232484, 3.990439], [4.232458, 4.232016, 3.989395], [5.642209, 5.2e-05, 5.984875], [2.822291, 2.821552, 5.984875], [0.0, -0.0, 0.0], [2.8215, 2.8215, 0.0], [0.0, -0.0, 3.989917], [2.8215, 2.8215, 3.989917], [2.821659, -0.000217, 1.994958], [-0.000159, 2.821283, 1.994958], [2.821341, 0.000217, 5.984875], [0.000159, 2.821717, 5.984875]]}}], "superlattice": {"thicknesses_A": {"KTaO₃": 21.9, "LaGaO₃": 24.8}, "atoms_held": [1, 3, 6, 8, 11, 14, 17, 20, 23, 26, 29, 31, 34, 36, 39, 42, 45, 48, 51, 53, 56, 59, 63, 66, 70, 73, 76, 79, 82, 85, 89, 92, 95, 98, 102, 105, 108, 111, 115, 118], "structure_before_relaxing_A": {"symbols": ["O", "O", "O", "O", "O", "O", "O", "O", "O", "O", "O", "O", "O", "O", "O", "O", "O", "O", "O", "O", "O", "O", "O", "O", "O", "O", "O", "O", "O", "O", "O", "O", "O", "Ta", "Ta", "Ta", "Ta", "Ta", "Ta", "Ta", "Ta", "Ta", "Ta", "Ta", "K", "K", "K", "K", "K", "K", "K", "K", "K", "K", "K", "O", "O", "O", "O", "O", "O", "O", "O", "O", "O", "O", "O", "O", "O", "O", "O", "O", "O", "O", "O", "O", "O", "O", "O", "O", "O", "O", "O", "O", "O", "O", "O", "O", "O", "O", "O", "O", "O", "O", "Ga", "Ga", "Ga", "Ga", "Ga", "Ga", "Ga", "Ga", "Ga", "Ga", "Ga", "Ga", "Ga", "La", "La", "La", "La", "La", "La", "La", "La", "La", "La", "La", "La", "La"], "cell": [[5.643, 0.0, 0.0], [0.0, 5.643, 0.0], [0.0, 0.0, 46.733731]], "positions": [[1.410542, 1.410984, 46.733208], [1.410542, 1.410984, 7.979311], [1.410542, 1.410984, 15.959144], [4.232042, 1.410516, 7.980355], [4.232042, 1.410516, 15.960188], [1.410958, 4.232484, 46.733208], [1.410958, 4.232484, 7.979311], [1.410958, 4.232484, 15.959144], [4.232458, 4.232016, 7.980355], [4.232458, 4.232016, 15.960188], [0.000791, 5.642948, 1.994958], [0.000791, 5.642948, 9.974791], [0.000791, 5.642948, 17.954624], [2.820709, 2.821448, 1.994958], [2.820709, 2.821448, 9.974791], [2.820709, 2.821448, 17.954624], [1.410542, 1.410984, 3.990439], [1.410542, 1.410984, 11.970272], [1.410542, 1.410984, 19.950105], [4.232042, 1.410516, 3.989395], [4.232042, 1.410516, 11.969228], [4.232042, 1.410516, 19.949061], [1.410958, 4.232484, 3.990439], [1.410958, 4.232484, 11.970272], [1.410958, 4.232484, 19.950105], [4.232458, 4.232016, 3.989395], [4.232458, 4.232016, 11.969228], [4.232458, 4.232016, 19.949061], [5.642209, 5.2e-05, 5.984875], [5.642209, 5.2e-05, 13.964708], [2.822291, 2.821552, 5.984875], [2.822291, 2.821552, 13.964708], [2.822291, 2.821552, 21.944541], [-0.0, -0.0, -0.0], [-0.0, -0.0, 7.979833], [-0.0, -0.0, 15.959666], [2.8215, 2.8215, 7.979833], [2.8215, 2.8215, 15.959666], [-0.0, -0.0, 3.989917], [-0.0, -0.0, 11.96975], [-0.0, -0.0, 19.949583], [2.8215, 2.8215, 3.989917], [2.8215, 2.8215, 11.96975], [2.8215, 2.8215, 19.949583], [2.821659, 5.642783, 1.994958], [2.821659, 5.642783, 9.974791], [2.821659, 5.642783, 17.954624], [5.642841, 2.821283, 1.994958], [5.642841, 2.821283, 9.974791], [5.642841, 2.821283, 17.954624], [2.821341, 0.000217, 5.984875], [2.821341, 0.000217, 13.964708], [0.000159, 2.821717, 5.984875], [0.000159, 2.821717, 13.964708], [0.000159, 2.821717, 21.944541], [1.272395, 1.555254, 23.554503], [1.272395, 1.555254, 31.181946], [1.272395, 1.555254, 38.809389], [4.093895, 1.266246, 24.148301], [4.093895, 1.266246, 31.775744], [4.093895, 1.266246, 39.403187], [4.093895, 1.266246, 0.296899], [1.549105, 4.376754, 23.554503], [1.549105, 4.376754, 31.181946], [1.549105, 4.376754, 38.809389], [4.370605, 4.087746, 24.148301], [4.370605, 4.087746, 31.775744], [4.370605, 4.087746, 39.403187], [4.370605, 4.087746, 0.296899], [0.419574, 0.077265, 25.758263], [0.419574, 0.077265, 33.385706], [0.419574, 0.077265, 41.013149], [2.401926, 2.898765, 25.758263], [2.401926, 2.898765, 33.385706], [2.401926, 2.898765, 41.013149], [1.272395, 1.555254, 27.962022], [1.272395, 1.555254, 35.589465], [1.272395, 1.555254, 43.216908], [4.093895, 1.266246, 27.368225], [4.093895, 1.266246, 34.995668], [4.093895, 1.266246, 42.623111], [1.549105, 4.376754, 27.962022], [1.549105, 4.376754, 35.589465], [1.549105, 4.376754, 43.216908], [4.370605, 4.087746, 27.368225], [4.370605, 4.087746, 34.995668], [4.370605, 4.087746, 42.623111], [5.223426, 5.565735, 21.944541], [5.223426, 5.565735, 29.571984], [5.223426, 5.565735, 37.199427], [5.223426, 5.565735, 44.82687], [3.241074, 2.744235, 29.571984], [3.241074, 2.744235, 37.199427], [3.241074, 2.744235, 44.82687], [-0.0, -0.0, 23.851402], [-0.0, -0.0, 31.478845], [-0.0, -0.0, 39.106288], [2.8215, 2.8215, 23.851402], [2.8215, 2.8215, 31.478845], [2.8215, 2.8215, 39.106288], [2.8215, 2.8215, 0.0], [-0.0, -0.0, 27.665123], [-0.0, -0.0, 35.292566], [-0.0, -0.0, 42.920009], [2.8215, 2.8215, 27.665123], [2.8215, 2.8215, 35.292566], [2.8215, 2.8215, 42.920009], [2.85151, 5.492202, 25.758263], [2.85151, 5.492202, 33.385706], [2.85151, 5.492202, 41.013149], [5.61299, 2.670702, 25.758263], [5.61299, 2.670702, 33.385706], [5.61299, 2.670702, 41.013149], [2.79149, 0.150798, 21.944541], [2.79149, 0.150798, 29.571984], [2.79149, 0.150798, 37.199427], [2.79149, 0.150798, 44.82687], [0.03001, 2.972298, 29.571984], [0.03001, 2.972298, 37.199427], [0.03001, 2.972298, 44.82687]]}, "structure_after_relaxing_A": {"symbols": ["O", "O", "O", "O", "O", "O", "O", "O", "O", "O", "O", "O", "O", "O", "O", "O", "O", "O", "O", "O", "O", "O", "O", "O", "O", "O", "O", "O", "O", "O", "O", "O", "O", "Ta", "Ta", "Ta", "Ta", "Ta", "Ta", "Ta", "Ta", "Ta", "Ta", "Ta", "K", "K", "K", "K", "K", "K", "K", "K", "K", "K", "K", "O", "O", "O", "O", "O", "O", "O", "O", "O", "O", "O", "O", "O", "O", "O", "O", "O", "O", "O", "O", "O", "O", "O", "O", "O", "O", "O", "O", "O", "O", "O", "O", "O", "O", "O", "O", "O", "O", "O", "Ga", "Ga", "Ga", "Ga", "Ga", "Ga", "Ga", "Ga", "Ga", "Ga", "Ga", "Ga", "Ga", "La", "La", "La", "La", "La", "La", "La", "La", "La", "La", "La", "La", "La"], "cell": [[5.643, 0.0, 0.0], [0.0, 5.643, 0.0], [0.0, 0.0, 46.733731]], "positions": [[1.40661, 1.399511, 46.48413], [1.410542, 1.410984, 7.979311], [1.410242, 1.407168, 15.944539], [4.232042, 1.410516, 7.980355], [4.233333, 1.407727, 15.974029], [1.387805, 4.256066, 46.474717], [1.410958, 4.232484, 7.979311], [1.410364, 4.228863, 15.945243], [4.232458, 4.232016, 7.980355], [4.23357, 4.227925, 15.974521], [0.090133, 5.646149, 2.003379], [0.000791, 5.642948, 9.974791], [0.048916, 5.637378, 17.954001], [2.744496, 2.834597, 2.01074], [2.820709, 2.821448, 9.974791], [2.76891, 2.813673, 17.951182], [1.402553, 1.413547, 4.019472], [1.410542, 1.410984, 11.970272], [1.454045, 1.361313, 20.06467], [4.237834, 1.41249, 3.966025], [4.232042, 1.410516, 11.969228], [4.225117, 1.384973, 19.890119], [1.403924, 4.246832, 4.023634], [1.410958, 4.232484, 11.970272], [1.454241, 4.260805, 20.061689], [4.237069, 4.247916, 3.969014], [4.232458, 4.232016, 11.969228], [4.22614, 4.235994, 19.885473], [5.629287, 0.005149, 5.994797], [5.642209, 5.2e-05, 13.964708], [2.832058, 2.824938, 5.991049], [2.822291, 2.821552, 13.964708], [2.981279, 2.817611, 21.87781], [-0.040515, 0.026081, 0.094436], [0.0, 0.0, 7.979833], [0.004252, -0.003038, 15.952657], [2.8215, 2.8215, 7.979833], [2.81827, 2.818348, 15.955073], [0.00478, 0.007776, 4.040898], [0.0, 0.0, 11.96975], [-0.000873, -0.013686, 19.955108], [2.81429, 2.830071, 3.937197], [2.8215, 2.8215, 11.96975], [2.847122, 2.808021, 19.95933], [2.819605, 5.657821, 2.001537], [2.821659, 5.642783, 9.974791], [2.823401, 5.635429, 17.931895], [5.636298, 2.836988, 2.004161], [5.642841, 2.821283, 9.974791], [5.646314, 2.813788, 17.941664], [2.823036, 0.003625, 5.987469], [2.821341, 0.000217, 13.964708], [-0.003248, 2.82494, 5.987562], [0.000159, 2.821717, 13.964708], [0.020942, 2.801277, 22.020898], [1.529938, 1.302636, 23.687231], [1.272395, 1.555254, 31.181946], [1.273662, 1.552567, 38.814305], [4.214742, 1.350862, 24.069583], [4.093895, 1.266246, 31.775744], [4.095266, 1.264817, 39.404843], [4.276842, 1.441673, 0.036548], [1.513577, 4.291356, 23.689324], [1.549105, 4.376754, 31.181946], [1.548403, 4.372737, 38.811265], [4.220927, 4.247967, 24.07428], [4.370605, 4.087746, 31.775744], [4.369266, 4.086023, 39.404863], [4.221988, 4.28289, 0.021251], [0.369402, 0.062934, 25.782033], [0.419574, 0.077265, 33.385706], [0.409929, 0.071301, 40.998408], [2.437451, 2.858284, 25.780024], [2.401926, 2.898765, 33.385706], [2.415094, 2.900468, 41.012141], [1.254915, 1.578375, 27.949935], [1.272395, 1.555254, 35.589465], [1.223694, 1.590097, 43.179033], [4.079851, 1.250351, 27.389505], [4.093895, 1.266246, 34.995668], [4.055386, 1.220138, 42.656775], [1.587448, 4.408158, 27.949525], [1.549105, 4.376754, 35.589465], [1.593215, 4.419339, 43.186803], [4.416344, 4.048088, 27.369247], [4.370605, 4.087746, 34.995668], [4.415456, 4.044164, 42.667891], [5.422658, 5.626461, 21.883883], [5.227324, 5.559036, 29.574528], [5.223426, 5.565735, 37.199427], [5.334119, 5.621574, 44.789581], [3.239677, 2.746229, 29.577178], [3.241074, 2.744235, 37.199427], [3.150228, 2.758048, 44.818534], [0.043417, -0.037938, 23.869332], [0.0, 0.0, 31.478845], [-0.001757, -0.004376, 39.096366], [2.811835, 2.792109, 23.871311], [2.8215, 2.8215, 31.478845], [2.822883, 2.817494, 39.10195], [2.832807, 2.856303, 0.067398], [-0.011135, 0.011807, 27.671149], [0.0, 0.0, 35.292566], [0.021399, -0.020499, 42.887361], [2.838657, 2.832653, 27.670746], [2.8215, 2.8215, 35.292566], [2.795468, 2.807377, 42.922389], [2.815218, 5.549009, 25.771794], [2.85151, 5.492202, 33.385706], [2.852167, 5.475377, 41.007933], [5.628402, 2.709799, 25.706251], [5.61299, 2.670702, 33.385706], [5.613447, 2.65444, 41.008565], [2.857117, -0.022231, 22.178004], [2.789809, 0.16363, 29.574207], [2.79149, 0.150798, 37.199427], [2.824701, 0.096408, 44.82757], [0.033986, 2.981022, 29.554925], [0.03001, 2.972298, 37.199427], [-0.030138, 2.890605, 44.830725]]}}, "run_times": ["r²SCAN relaxation of a strained layer in the DFT code, 4 runs (20 atoms): 20 to 51 s each on 16 vCPUs (AMD EPYC, Intel Xeon).", "r²SCAN bands and permittivity of a strained layer in the DFT code, 2 runs (20 atoms): 50 to 69 s each on 16 vCPUs (AMD EPYC).", "r²SCAN, HSE06, dielectric-dependent hybrid and spin–orbit levels of a strained layer in the DFT code, 2 runs (20 atoms): 101 to 105 s each on 16 vCPUs (AMD EPYC).", "r²SCAN relaxation of the superlattice (120 atoms): 390 s on 16 vCPUs (Intel Xeon)."]}